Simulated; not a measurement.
{"formula": "La4AgAl3", "space_group": "P4/mmm", "property": "plasma frequency and Fermi velocity", "method": {"name": "r²SCAN", "program": "The DFT code and BoltzTraP2 26.3.1", "known_error": "In our tests on 28 metals, its plasma frequencies missed the measured ones by 13% in the median and were mostly too high, most of all in the magnets Fe and FeSn, at 1.7 and 2.6 times the measured."}, "notes": ["BoltzTraP2 interpolated the bands from 255 irreducible k-points. The sums over the Fermi surface are at 300 K, without spin–orbit coupling. The plasma frequency is Drude's, unscreened. All electrons are taken to have one mean free path λ, which isn't calculated. Correlations that make electrons heavier are left out."], "structure": {"cell": {"a": 3.711, "c": 16.064}, "sites": [["La", "2g", 0, 0, 0.1281], ["La", "2g", 0, 0, 0.3754], ["Ag", "1c", 0.5, 0.5, 0], ["Al", "1d", 0.5, 0.5, 0.5], ["Al", "2h", 0.5, 0.5, 0.2477]], "relaxed_in": "r²SCAN", "starting_structure": "a calculated one from the Alexandria database"}, "values": {"plasma_frequency_eV": 2.88, "rms_fermi_velocity_1e5_m_per_s": 3.97, "resistivity_times_mean_free_path_1e-16_ohm_m2": 28.6, "lowest_plasma_frequency_eV": 2.74, "highest_plasma_frequency_eV": 2.95, "resistivity_times_mean_free_path_along_best_axis_1e-16_ohm_m2": 26.4, "resistivity_times_mean_free_path_along_worst_axis_1e-16_ohm_m2": 34.4}, "ground_state": {"method": "r²SCAN", "program": "dft", "energy_above_hull_meV_per_atom": 65, "magnetic_order": "none"}, "notes_on_the_results": {"notes": ["The plasma frequency is 2.95 eV in the ab plane and 2.74 along c, with a root mean square of 2.88. On their own k-mesh, these sums have 0.56 states per eV and atom at the Fermi level.", "The resistivity times λ is 26.4 × 10⁻¹⁶ Ω m² in the ab plane and 34.4 along c, with a harmonic mean of 28.6."]}, "run_times": {"this_property": ["r²SCAN single point with band energies (8 atoms, 256 k-points, bands at 45 k-points): 16 s on 4 vCPUs (AMD EPYC).", "r²SCAN single point with band energies, 4 runs (8 atoms, 256 k-points): from 8 s (bands at 108 k-points) to 17 s (bands at 320 k-points) on 16 vCPUs (AMD EPYC), summing to 54 s.", "BoltzTraP2, band interpolation and Boltzmann transport, 3 runs (8 atoms, 9 bands): from 3 s (45 irreducible k-points) to 4 s (255 irreducible k-points) on 4 vCPUs (AMD EPYC), summing to 10 s.", "Together these used 16 vCPU-minutes."]}}